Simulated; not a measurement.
{"formula": "Zn", "space_group": "P6_3/mmc", "property": "the elastic constants, and the bulk, shear and Young's moduli", "method": {"name": "small strains, starting from the crystal as relaxed in vdW-DF-cx", "program": "VASP 6.6.1", "run_in": "vdW-DF-cx", "as_run": ["VASP strained the relaxed crystal, in vdW-DF-cx."], "by_quantity": ["bulk modulus: vdW-DF-cx, Hill's mean"], "in_general": "The cell is strained slightly along each independent direction, its atoms are relaxed, and the elastic constants are read from the stresses, in the ground state's own method and magnetic order. The moduli are Hill's means for a dense polycrystal at 0 K. They say how a perfect crystal gives at first, and nothing of when it yields or breaks. Our DFT code, VASP or ABINIT gives the forces and stresses, and our own scripts fit the constants to them. Outside our DFT code they also relax the atoms, and they correct VASP's stress for its cutoff."}, "notes": ["VASP strained the relaxed crystal, in vdW-DF-cx."], "values": {"bulk_modulus_in_GPa": 78, "shear_modulus_in_GPa": 44, "Young's_modulus_in_GPa": 112}, "structure": {"cell": {"a": 2.603, "c": 4.92}, "sites": [["Zn", "2c", "1/3", "2/3", 0.25]], "relaxed_in": "vdW-DF-cx", "starting_structure": "a measured one from the Crystallography Open Database"}, "notes_on_the_results": {"notes": ["Elastic constants in GPa (atoms relaxed under strains of about 2%, x along a and y in the plane of a and b): C₁₁ = 199, C₁₂ = 53.5, C₁₃ = 54.8, C₃₃ = 70.0, C₄₄ = 36.7.", "A polycrystal, by Hill's mean: bulk modulus 77.7 GPa, shear modulus 44.4 GPa, Young's modulus 112 GPa, Poisson's ratio 0.26."]}, "run_times": {"this_calculation": ["The learned potential PET-OMat, finite-difference Hessian to precondition DFT's relaxation, 4 runs (2 atoms): 1 to 9 s each on 4 vCPUs (AMD EPYC), summing to 19 s.", "VASP, vdW-DF-cx relaxation in a fixed cell for the elastic constants, 4 runs (2 atoms, 16,337 k-points): from 30 s (1 step) to 5.7 min (2 steps) on 16 vCPUs, summing to 10 min.", "Together these used 2.8 vCPU-hours."]}}